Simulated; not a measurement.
{"formula": "Sr3MgGeN4", "space_group": "Pnna", "property": "electronic permittivity and Born charges", "method": {"name": "HSE06 perturbation theory, with the ions held, on the structure from r²SCAN", "program": "dft", "known_error": "In our tests of HSE06 on 19 crystals without moments, the electronic permittivity was typically 2% from the measured one, and at worst 35% too low."}, "notes": ["Those differ slightly, which adds to the error of any difference between the runs, and can by itself fail a check.", "The indices and the reflectance, at normal incidence, hold well below the gap and above the vibrations, and the polarisability is by Clausius and Mossotti's relation. A single permittivity is a mean over directions, and the single index and the reflectance follow from the mean electronic permittivity. The principal indices are listed lowest first, and the birefringence is their spread.", "Tensors have x along a and y in the plane of a and b, and a Born tensor is that of the atom at its site's listed position, with a row for each direction of the field. An element's sites are numbered in the structure's order.", "The structure's stability wasn't tested in HSE06.", "The remaining notes are on the crystal's structure and ground state.", "The gap in r²SCAN is typically 20 to 30% too narrow, by our tests."], "caution": "Some of these results are doubtful; see the notes after them.", "structure": {"cell": {"a": 5.94, "b": 10.328, "c": 9.613}, "sites": [["Sr", "4c", 0.25, 0, 0.0925], ["Sr", "8e", 0.1127, 0.1532, 0.4094], ["Mg", "4d", 0.6576, 0.25, 0.25], ["Ge", "4c", 0.25, 0, 0.7681], ["N", "8e", 0.0152, 0.0839, 0.6641], ["N", "8e", 0.1175, 0.6364, 0.6284]], "relaxed_in": "r²SCAN", "starting_structure": "a measured one from the Crystallography Open Database"}, "values": {"electronic_permittivity": 5.0, "refractive_index": 2.24, "principal_refractive_indices": [2.22, 2.232, 2.259], "birefringence": 0.039, "reflectance_below_the_gap": 0.146, "electronic_polarisability_Å3_per_formula_unit": 20.1, "electronic_permittivity_tensor": [[4.98, 0, 0], [0, 5.1, 0], [0, 0, 4.93]], "born_charges_e": [{"site": "Sr1", "mean": 2.34, "tensor": [[2.71, -0.04, 0], [-0.1, 1.74, 0], [0, 0, 2.58]]}, {"site": "Sr2", "mean": 2.45, "tensor": [[2.35, -0.12, 0.2], [-0.18, 2.58, 0.15], [0.13, 0.14, 2.42]]}, {"site": "Mg", "mean": 1.47, "tensor": [[1.13, 0, 0], [0, 2.13, 0.13], [0, 0.14, 1.14]]}, {"site": "Ge", "mean": 2.59, "tensor": [[2.65, 0.06, 0], [-0.06, 2.99, 0], [0, 0, 2.13]]}, {"site": "N1", "mean": -2.84, "tensor": [[-3.01, 0.12, -0.51], [0.3, -2.8, 0.31], [-0.53, 0.31, -2.72]]}, {"site": "N2", "mean": -2.81, "tensor": [[-2.58, 0.41, -0.32], [0.35, -3.22, 0.25], [-0.28, 0.26, -2.62]]}]}, "ground_state": {"method": "r²SCAN", "program": "dft", "energy_above_hull_meV_per_atom": 0, "magnetic_order": "none"}, "notes_on_the_results": {"notes": ["The field's k-mesh was a little too coarse. So HSE06's response is corrected by two thirds of the change that r²SCAN shows from that mesh to a converged one, since HSE06's electronic permittivity changed by about that share in our tests. Uncorrected, the mean electronic permittivity is 4.98."]}, "run_times": {"this_property": ["HSE06 single point (36 atoms, 12 k-points): 44 s on 16 vCPUs (AMD EPYC).", "HSE06 DFPT permittivity and Born charges with their ground state (36 atoms, 12 k-points): 30 min on 32 vCPUs (AMD EPYC).", "r²SCAN DFPT permittivity and Born charges with their ground state (36 atoms, 12 k-points): 3.4 min on 16 vCPUs (AMD EPYC).", "r²SCAN DFPT permittivity and Born charges with their ground state (36 atoms, 24 k-points, further k-points of its own for the field's response): 1.9 min on 16 vCPUs (AMD EPYC).", "Together these used 17 vCPU-hours."]}}